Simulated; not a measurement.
{"formula": "MgV2O4", "space_group": "I4_1/a", "property": "Raman spectrum", "method": {"name": "harmonic modes at Γ, from force constants by displacements in r²SCAN+U", "program": "The DFT code, with our own scripts for the modes and their symmetries", "known_error": "In our tests on 11 magnets with a gap, ten of them with a U, half of 62 measured Raman lines were met within 1.2%, and nine in ten within 3.8%."}, "notes": ["The magnetic order has less symmetry than the atoms, and the modes are averaged over its domains, so any splitting that it causes is left out.", "Scattering by magnons is left out.", "The remaining notes are on the crystal's structure and ground state.", "In our tests on oxides, the gap in r²SCAN with a U missed measured ones by 0.5 eV on average, and was about as often too wide as too narrow.", "r²SCAN+U can choose the wrong magnetic order, or give one to a crystal that really has none.", "With a U, an order of the d orbitals can distort a crystal far more than it really does."], "values": {"lines_allowed_by_symmetry": 11, "strongest_line_cm-1": null, "strongest_line_percent_of_area": null, "strongest_line_efficiency_1e-9_per_cm_per_sr": null, "total_efficiency_1e-9_per_cm_per_sr": null, "lines": [{"frequency_cm-1": 301, "symmetry": "Eg", "kinetic_energy_and_motion": "Mg 72%, O 28%"}, {"frequency_cm-1": 305, "symmetry": "Bg", "kinetic_energy_and_motion": "Mg 76%, O 24%"}, {"frequency_cm-1": 359, "symmetry": "Ag", "kinetic_energy_and_motion": "O 100%; stretches V–O"}, {"frequency_cm-1": 363, "symmetry": "Eg", "kinetic_energy_and_motion": "O 96%; stretches V–O"}, {"frequency_cm-1": 405, "symmetry": "Bg", "kinetic_energy_and_motion": "O 99%; stretches V–O"}, {"frequency_cm-1": 414, "symmetry": "Ag", "kinetic_energy_and_motion": "O 100%; stretches V–O"}, {"frequency_cm-1": 520, "symmetry": "Eg", "kinetic_energy_and_motion": "O 83%, Mg 17%"}, {"frequency_cm-1": 529, "symmetry": "Bg", "kinetic_energy_and_motion": "O 85%"}, {"frequency_cm-1": 576, "symmetry": "Bg", "kinetic_energy_and_motion": "O 91%; stretches Mg–O and V–O"}, {"frequency_cm-1": 604, "symmetry": "Eg", "kinetic_energy_and_motion": "O 92%; stretches Mg–O and V–O"}, {"frequency_cm-1": 675, "symmetry": "Ag", "kinetic_energy_and_motion": "O 100%"}], "optical_modes_by_where_symmetry_allows_them": {"Raman": "3Ag + 4Bg + 4Eg", "infrared": "6Au + 6Eu", "neither Raman nor infrared": "6Bu"}}, "structure": {"origin_choice": 2, "cell": {"a": 5.991, "c": 8.342}, "sites": [["Mg", "4a", 0, 0.25, 0.125], ["V", "8d", 0, 0, 0.5], ["O", "16f", 0.0083, 0.0189, 0.7396]], "relaxed_in": "r²SCAN+U (U = 1 eV on V)", "starting_structure": "a measured one from the Crystallography Open Database"}, "ground_state": {"method": "r²SCAN+U", "program": "dft", "energy_above_hull_meV_per_atom": 0, "magnetic_order": "antiferromagnetic"}, "notes_on_the_results": {"notes": ["The lines' areas aren't calculated. The DFT code gives a magnet's only in a GGA, and in PBEsol without a U this one has no gap, or almost none.", "A separate calculation of its harmonic spectrum, by frozen waves, found no imaginary mode at its own wavevectors.", "The remaining notes are on the crystal's structure and ground state.", "The crystal's relaxation began in space group Fd-3m with 14 atoms in the primitive cell, and didn't keep that symmetry."]}, "run_times": {"this_property": ["r²SCAN+U finite-difference Γ-point phonons with their ground state (28 atoms, 64 k-points, spin-polarised): 58 min on 16 vCPUs (AMD EPYC).", "PBEsol single point (28 atoms, 36 k-points, spin-polarised): 12 s on 4 vCPUs (AMD EPYC).", "Together these used 16 vCPU-hours."]}}